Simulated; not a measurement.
{"formula": "Ti5TaC3", "space_group": "C2/m", "property": "orbital make-up of the electronic states", "method": {"name": "r²SCAN, with Löwdin's projections of the states", "program": "our DFT code", "known_error": "In our tests on 61 crystals, our DFT code and VASP agreed within 0.05 eV on a centre and 1 point on a share nine times in ten, but another choice of orbitals often changes a share by 10 to 60% of itself, and typically moves a centre by 0.1 eV, or by 0.3 for an early metal's d and 0.7 for a metal's p."}, "notes": ["Our DFT code projects the states on free atoms' orbitals, made orthogonal by Löwdin's method, and our own script averages over energy, so counts and shares are approximate.", "A shell's centre is the mean energy of the middle 80% of its filled states, over all its element's atoms, and its marks are the means around their 10% and 90% points. Its count includes its share of the bonds, so a formally empty shell has one too.", "Energies are from the Fermi level, and states are counted down to −17 eV. A shell may have gaps between its marks, so its centre is a mean and needn't be a level. Weight in a distant band can pull a mark far out, and the centre too.", "Densities of states are of both spins, and are converged to about 5%, except beside narrow peaks and in dips. Those at the Fermi level are averaged over about 0.1 eV, so beside a steep edge they take in its tail.", "The rest of the states lies in shells that aren't named, such as most elements' outer s, or in no orbital, as between the atoms. Most metals' empty p shells aren't projected on, so their neighbours' counts and shares take in part of that weight.", "These states are calculated without spin–orbit coupling, which would split Ta 5d."], "structure": {"cell": {"a": 9.509, "b": 7.107, "c": 7.805, "beta": 115.04}, "sites": [["Ti", "4g", 0, 0.2995, 0], ["Ti", "4i", 0.2333, 0, 0.0289], ["Ti", "4i", 0.432, 0, 0.6343], ["Ti", "8j", 0.1689, 0.2018, 0.6692], ["Ta", "4i", 0.0989, 0, 0.3006], ["C", "2a", 0, 0, 0], ["C", "2c", 0, 0, 0.5], ["C", "4i", 0.3343, 0, 0.8348], ["C", "4i", 0.3361, 0, 0.332]], "relaxed_in": "r²SCAN", "starting_structure": "a calculated one from the Alexandria database"}, "values": {"filled_shells": {"Ti 3d": {"electrons_per_atom": 2.8, "centre_eV": -1.9, "lower_mark_eV": -5.9, "upper_mark_eV": -0.3}, "Ta 5d": {"electrons_per_atom": 3.9, "centre_eV": -2.49, "lower_mark_eV": null, "upper_mark_eV": -0.6}, "C 2p": {"electrons_per_atom": 3.4, "centre_eV": -3.56, "lower_mark_eV": -5.0, "upper_mark_eV": -2.2}}, "states_at_the_fermi_level_per_eV_per_atom": 0.53, "mean_states_per_eV_per_atom_in_ranges_from_the_fermi_level": {"−1.5 to 0 eV": 0.84, "−0.3 to 0 eV": 0.59, "0 to 0.3 eV": 0.48, "0 to 1.5 eV": 0.56}, "shares_at_the_fermi_level_percent": {"Ti 3d": 80, "Ta 5d": 10, "C 2p": 3, "the rest": 6}, "states_at_the_fermi_level_per_eV_per_atom_of_its_element": {"Ti 3d": 0.77, "Ta 5d": 0.49, "C 2p": 0.055}}, "ground_state": {"method": "r²SCAN", "program": "our DFT code", "energy_above_hull_meV_per_atom": 28, "magnetic_order": "none"}, "notes_on_the_results": {"notes": ["Part of Ta 5d lies far down, among the s bands, which pull its lower mark down to −7.1 eV, so that isn't given as a value.", "Within 1.5 eV of the Fermi level the density of states, per eV and atom and averaged over about 0.1 eV, is highest (1.38) at −0.95 eV. It stays above half of that from −1.43 to −0.58 eV. Within 1.5 eV of the Fermi level it is lowest (0.42) at +0.55 eV."]}, "run_times": {"this_property": ["Our DFT code, r²SCAN single point with density of states (18 atoms, 245 k-points, 1,440-point k-mesh for the density of states): 70 s on 16 vCPUs (AMD EPYC)."]}}